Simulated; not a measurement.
{"formula": "BaCa2Ga2", "space_group": "I4/mmm", "property": "electric field gradients and quadrupole couplings", "method": {"name": "r²SCAN", "program": "dft", "known_error": "In our tests on 74 crystals, 83 quadrupole couplings of various elements lay typically 10% from the measured ones, and within 25% four times in five, though small ones can be far off."}, "notes": ["The gradients are for atoms at rest. Vzz is the tensor's principal value of largest size. A coupling is the size of eQVzz/h, for the isotope's tabulated quadrupole moment Q (Stone, IAEA, INDC(NDS)-0833, 2021)."], "caution": "Some of these results are doubtful; see the notes after them.", "structure": {"cell": {"a": 5.12, "c": 12.487}, "sites": [["Ba", "2a", 0, 0, 0], ["Ca", "4d", 0, 0.5, 0.25], ["Ga", "4e", 0, 0, 0.4014]], "relaxed_in": "r²SCAN", "starting_structure": "a calculated one from the Open Quantum Materials Database"}, "values": {"sites": {"Ba": {"Vzz_1e21_V_per_m2": 12.6, "asymmetry": 0.0, "isotope": "137Ba", "quadrupole_coupling_size_MHz": 71.8, "highest_NQR_line_MHz": 35.9}, "Ca": {"Vzz_1e21_V_per_m2": -0.21, "asymmetry": 0.0, "isotope": "43Ca", "quadrupole_coupling_size_MHz": 0.203, "highest_NQR_line_MHz": 0.044}, "Ga": {"Vzz_1e21_V_per_m2": -2.53, "asymmetry": 0.0, "Vzz_axis": "along c (towards a neighbouring Ga)", "isotope": "69Ga", "quadrupole_coupling_size_MHz": 10.5, "highest_NQR_line_MHz": 5.23}}}, "ground_state": {"method": "r²SCAN", "program": "dft", "energy_above_hull_meV_per_atom": 85, "magnetic_order": "none"}, "notes_on_the_results": {"notes": ["By Löwdin's projections, Ga's p orbital along the axis of Vzz holds 0.88 electrons, and the two across it 0.87 each on average. These counts move charge from anions to cations, so they compare only between sites with like neighbours, and to about 0.03 electron. In our tests an imbalance of under 0.2 electron followed the gradient poorly.", "At Ba and Ca, a coarser mesh of k-points may change the gradient by up to a quarter, or by 0.04 × 10²¹ V/m² where it is small."]}, "run_times": {"this_property": ["r²SCAN single point with electric field gradients (5 atoms, 3,087 k-points): 11 s on 16 vCPUs (Intel Xeon).", "r²SCAN single point with electric field gradients (5 atoms, 1,125 k-points): 14 s on 4 vCPUs (Intel Xeon).", "r²SCAN single point (5 atoms, 576 k-points): 13 s on 4 vCPUs (Intel Xeon).", "Together these used 4.7 vCPU-minutes."]}}